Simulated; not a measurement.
{"formula": "YMg2Pd4In", "space_group": "R-3m", "property": "electric field gradients and quadrupole couplings", "method": {"name": "r²SCAN", "program": "our DFT code", "known_error": "In our tests on 74 crystals, 83 quadrupole couplings of various elements lay typically 10% from the measured ones, and within 25% four times in five, though small ones can be far off."}, "notes": ["The gradients are for atoms at rest. Vzz is the tensor's principal value of largest size. A coupling is the size of eQVzz/h, for the isotope's tabulated quadrupole moment Q (Stone, IAEA, INDC(NDS)-0833, 2021). A site's number counts its element's sites in the structure's order.", "Spin–orbit coupling is left out, which can move the gradients at and beside In. In our tests it moved some heavy elements' by next to nothing, and Bi's in Bi₂Se₃ by over half."], "caution": "Some of these results are doubtful; see the notes after them.", "values": {"sites": {"Y": {"Vzz_1e21_V_per_m2": 1.67, "asymmetry": 0.0}, "Mg": {"Vzz_1e21_V_per_m2": 0.19, "asymmetry": 0.0, "isotope": "25Mg", "quadrupole_coupling_size_MHz": 0.923, "highest_NQR_line_MHz": 0.277}, "Pd1": {"Vzz_1e21_V_per_m2": 7.81, "asymmetry": 0.0, "isotope": "105Pd", "quadrupole_coupling_size_MHz": 125, "highest_NQR_line_MHz": 37.4}, "Pd2": {"Vzz_1e21_V_per_m2": -4.61, "asymmetry": 0.0, "isotope": "105Pd", "quadrupole_coupling_size_MHz": 73.6, "highest_NQR_line_MHz": 22.1}, "In": {"Vzz_1e21_V_per_m2": -3.71, "asymmetry": 0.0, "Vzz_axis": "along c (towards a neighbouring Pd)", "isotope": "115In", "quadrupole_coupling_size_MHz": 69.2, "highest_NQR_line_MHz": 11.5}}}, "structure": {"cell": {"a": 4.65, "c": 22.679}, "sites": [["Y", "3a", 0, 0, 0], ["Mg", "6c", 0, 0, 0.247], ["Pd", "6c", 0, 0, 0.1265], ["Pd", "6c", 0, 0, 0.3802], ["In", "3b", 0, 0, 0.5]], "relaxed_in": "r²SCAN", "starting_structure": "a calculated one from the Alexandria database"}, "ground_state": {"method": "r²SCAN", "program": "our DFT code", "energy_above_hull_meV_per_atom": 58, "magnetic_order": "none"}, "notes_on_the_results": {"notes": ["By Löwdin's projections, In's p orbital along the axis of Vzz holds 0.95 electrons, and the two across it 0.92 each on average. These counts move charge from anions to cations, so they compare only between sites with like neighbours, and to about 0.03 electron. In our tests an imbalance of under 0.2 electron followed the gradient poorly.", "The gradient at Pd1 and Pd2 is what is left of large parts that cancel. In our repeats of gradients over 0.3 × 10²¹ V/m² that passed our other checks, our DFT code's and VASP's sizes differed by over a quarter at 3 of 36 sites of Pd and 12 of 55 of Pt.", "At Y, Mg, Pd1 and Pd2, a coarser mesh of k-points may change the gradient by up to a quarter, or by 0.04 × 10²¹ V/m² where it is small."]}, "run_times": {"this_property": ["Our DFT code, r²SCAN single point with electric field gradients (8 atoms, 2,916 k-points): 14 s on 16 vCPUs (AMD EPYC).", "Our DFT code, r²SCAN single point with electric field gradients (8 atoms, 1,372 k-points): 33 s on 4 vCPUs (Intel Xeon).", "Our DFT code, r²SCAN single point (8 atoms, 784 k-points): 21 s on 4 vCPUs (AMD EPYC).", "Together these used 7.3 vCPU-minutes."]}}